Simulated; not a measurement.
{"formula": "Mn2SiO4", "space_group": "Pnma", "property": "relaxed structure and ground state", "method": {"name": "MS2", "program": "VASP 6.6.1", "in_general": "The crystal is relaxed with density functional theory in VASP, a plane-wave PAW code, using MS2, a meta-GGA functional, with spin. DFT starts from a learned potential's guess (PET-MAD or PET-OMat) where that lies near the starting structure, and from the starting structure too where the guess goes far. A few collinear magnetic orders are tried wherever a moment survives, and the relaxation keeps the starting symmetry unless such an order lowers it. All this is at 0 K, for perfectly ordered crystals, without zero-point energy, spin–orbit coupling, a Hubbard U or long-range dispersion forces. VASP gives the energies, forces and stresses, and our own optimiser moves the atoms and the cell, with the stress corrected for the finite cutoff. In our tests, runs on one structure settled in states up to 0.17 eV per atom apart, and volumes were up to 8% too small."}, "caution": "Some of these results are doubtful; see the notes after them.", "structure": {"cell": {"a": 10.524, "b": 6.25, "c": 4.884}, "sites": [["Mn", "4a", 0, 0, 0], ["Mn", "4c", 0.2184, 0.25, 0.4838], ["Si", "4c", 0.4029, 0.25, 0.9261], ["O", "4c", 0.0475, 0.25, 0.7109], ["O", "4c", 0.4056, 0.25, 0.2583], ["O", "8d", 0.1648, 0.5406, 0.2849]], "relaxed_in": "MS2", "starting_structure": "a measured one from the Crystallography Open Database", "before_relaxation": {"space_group": "Pnma", "cell": {"a": 10.6, "b": 6.258, "c": 4.903}, "sites": [["Mn", "4a", 0, 0, 0], ["Mn", "4c", 0.2197, 0.25, 0.488], ["Si", "4c", 0.4034, 0.25, 0.9275], ["O", "4c", 0.044, 0.25, 0.711], ["O", "4c", 0.4069, 0.25, 0.2577], ["O", "8d", 0.1636, 0.5417, 0.2874]]}}, "values": {"volume_Å3_per_atom": 11.47, "density_g_per_cm3": 4.18, "formation_energy_eV_per_atom": -2.119, "band_gap_eV": 1.77, "least_direct_gap_eV": 1.8, "magnetic_order": "antiferromagnetic", "net_spin_moment_μB_per_formula_unit": 0.0, "largest_atomic_spin_moment_μB": 4.17}, "measured": ["Measured at an unlisted temperature: a = 10.600 Å, b = 6.258 Å and c = 4.903 Å (Yamazaki and Toraya, Journal of Applied Crystallography, 1999; COD 9015849). The relaxed volume is 1.2% smaller. In the measured cell, the relaxed fractional coordinates put every atom within 0.04 Å of its measured place."], "notes_on_the_results": {"notes": ["Relaxed Mn₂SiO₄: space group Pnma, 28 atoms in the primitive cell, 11.47 Å³ per atom, 4.18 g/cm³", "Neighbours: Mn1 has 6 O (2 at 2.16, 2 at 2.20 and 2 at 2.24 Å) [MnO₆ octahedron, angles 72 to 108°]. Mn2 has 6 O at 2.11 to 2.32 Å [MnO₆ octahedron, angles 69 to 117°]. Si has 4 O (1 at 1.62, 2 at 1.64 and 1 at 1.66 Å) [SiO₄ tetrahedron, angles 103 to 115°]. O1 has 1 Si at 1.66 Å and 3 Mn (1 at 2.11 and 2 at 2.16 Å). O2 has 1 Si at 1.62 Å and 3 Mn (2 at 2.20 and 1 at 2.26 Å). O3 has 1 Si at 1.64 Å and 3 Mn (1 at 2.14, 1 at 2.24 and 1 at 2.32 Å). The shortest Mn–Si distance is 2.80 Å, Mn–Mn 3.12 Å and Si–Si 3.80 Å.", "Formation energy: −2.119 eV per atom, from antiferromagnetic distorted δ-Mn (space group I4/mmm, not its usual form), Si (space group Fd-3m) and O₂ molecules.", "Magnetism: antiferromagnetic, with no net moment. Spins are parallel out to 3.35 Å, and opposed in all of the Mn1–Mn2 pairs at 3.65 Å and in all at 3.75 Å. The spins form alternating (001) layers, 2.4 Å apart. The moments within atomic spheres, whose radii are about 0.4 of each atom's shortest bond and so grow with it, are Mn1 ±4.17, Mn2 ±4.13, O1 ±0.03, O2 ±0.07 μB.", "This is the lowest state found from 34 collinear starts. On the structure relaxed from parallel spins, rougher runs with fewer k-points give the states these energies in meV per Mn, by the share of pairs that are opposed: all of Mn1–Mn1 at 3.13 Å, half of Mn1–Mn2 at 3.68 Å, all of Mn1–Mn1 at 5.80 Å and all at 5.83 Å, −43; this order (none of Mn1–Mn1 at 3.13 Å and all of Mn1–Mn2 at 3.68 Å), −43; all of Mn1–Mn1 at 3.13 Å, half of Mn1–Mn2 at 3.68 Å, all of Mn1–Mn1 at 5.80 Å and none at 5.83 Å, −43; parallel, 0. With each relaxed and with the full k-points, this state lies 45 meV per Mn below parallel spins. The order that is lowest in the list has no final run to set against this one, so the pattern of the opposed spins is in doubt. The list leaves out further states, from −42 up.", "By our own fit to the orders' energies, the Mn1–Mn1 pairs at 3.13 Å favour opposed spins, yet this order has them parallel. So a non-collinear order, which this search leaves out, is likely to be lower.", "Band gap (MS2): 1.77 eV, indirect, from a point near k = (0, 0.12, 0.5) to Γ. The least direct gap is 1.80 eV, at Γ. Here k is in the reciprocal axes of the conventional cell."], "on_the_method": {"caveats": ["The order that is lowest in the list has no final run to set against this one, so the pattern of the opposed spins is in doubt."]}}, "run_times": {"this_calculation": ["The learned potential PET-OMat, first guess at the structure, which DFT may not use (28 atoms): 11 s on 4 vCPUs (Intel Xeon).", "VASP, MS2 single point, 5 runs (28 atoms, 18 k-points, spin-polarised, light settings): 11 to 15 min each on 4 vCPUs (AMD EPYC), summing to 63 min.", "VASP, MS2 single point, 33 runs (spin-polarised): from 3.5 min (28 atoms, 18 k-points, light settings) to 29 min (28 atoms, 72 k-points) on 16 vCPUs, summing to 4.1 h.", "The learned potential PET-OMat, finite-difference Hessian to precondition DFT's relaxation, 3 runs (28 atoms): 10 to 22 s each on 4 vCPUs (AMD EPYC), summing to 49 s.", "VASP, MS2 relaxation, 3 runs (28 atoms, 18 k-points, spin-polarised, 3 steps): 17 to 23 min each on 16 vCPUs (AMD EPYC), summing to 62 min.", "VASP, MS2 single point with band energies (28 atoms, 72 k-points, bands at 139 k-points, spin-polarised): 51 min on 32 vCPUs (AMD EPYC).", "Together these used 113 vCPU-hours."]}}